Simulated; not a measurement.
{"step": "CH3CH* → CH3C* + H*", "face": "Ni(111)", "about": "Part of a network of reactions for the thermal atomic layer deposition of Ni on itself. The slab was cut from the crystal at rev-vdW-DF2's lattice (a = 3.497 Å), and is 6.1 Å thick, with its lowest 50% of atoms held. It's a magnet in rev-vdW-DF2, with up to 0.7 μB on an atom, and the learned potentials that proposed its structures take no spin. In rev-vdW-DF2's tests of this slab with Cl, CO and an adatom, a finer k-mesh than the energies' moved an energy of adsorption by up to 0.01 eV (0.8%), a wider cell (where the site was the same) by 0.007 eV (0.4%), and more held layers by 0.01 eV (0.6%), where the percentages are of those energies' mean size. r²SCAN+rVV10 makes the clean slab a stronger magnet than rev-vdW-DF2 does (0.81 μB an atom against 0.65), and can stand apart on it: counted from CH₄ and H₂, it puts a C atom 0.48 eV higher, against at most 0.13 on the pure metals without spin.", "method": "Plane-wave PAW DFT in our DFT code. rev-vdW-DF2 made the structures and vibrations, from starts that learned potentials proposed, and r²SCAN+rVV10, optB88-vdW and RPBE are single points on those structures. optB88-vdW is close kin to rev-vdW-DF2, so their agreement shows little, and RPBE has no dispersion, so it binds large fragments too weakly. A star marks what is adsorbed. Each fragment is alone in its cell on a clean face, where a film that grows is crowded and rough. Energies are electronic, with no zero-point energy unless they say so. The slab is Ni64, with its lowest 32 atoms held, in a cell of 0.85 nm² by 22.5 Å, with a dipole correction. Its k-mesh is 2×2 shifted for structures and 3×3 shifted for energies, which are extrapolated from a Gaussian smearing of 0.2 eV. Each energy had a search for lower electronic states. rev-vdW-DF2's also tested for a magnet, and the other methods have spin only where it found one. Wavenumbers are with the slab held still, so by the reduced mass the stretch of a bond to one of its atoms is too low, by up to about half where that atom is much the lighter. Reactants and products are each at their lowest found, and apart, from runs that aren't among those timed here. Atoms count as bonded within 1.22 times the sum of their covalent radii plus 0.1 Å, and hollows of different stacking aren't told apart.", "search": "The learned potential PET-MAD began 18 scans and 40 guesses with the bonds half made, and refined the lowest, which it also tried at 24 other places. Another learned potential climbed from 32 copies of the lowest tops. DFT tried 3 of the lowest paths, and a lower one may exist. Moves between sites and conformers are taken to be faster than the step. One calculator jumped between all these structures, which is the likely cause of any warning on its trajectory's energy.", "known_errors": ["Against 15 barriers of small molecules on Ru, Rh, Ir and NiAl, derived from measurements (three are those of functionals that match molecular beams, one of them RPBE), the mean absolute error was 0.41 eV (46% of the mean size) in rev-vdW-DF2, 0.50 (55%) in r²SCAN+rVV10, 0.35 (39%) in optB88-vdW and 0.16 (18%) in RPBE. On average rev-vdW-DF2 put the 7 from the gas 0.56 eV (77%) too low, the 5 splittings on the surface 0.29 eV (31%) too low and the 3 recombinations 0.28 eV (22%) too high. In rev-vdW-DF2, 29 differences between them of over 0.2 eV (0.87 on average) were 58% off, and 86% had the right sign. So rev-vdW-DF2 missed our pass mark (0.2 eV and 25%, with differences under 50% off and 85% right in sign). RPBE met it. Trends between faces are barely tested. No measured case had a halogen, a precursor or a large ligand, or was on Mo or a silicide.", "A random 162 steps were searched again on PET-MAD alone, about three times as hard and from another seed. In rev-vdW-DF2 its top was over 0.1 eV lower (about 14% of a typical barrier) in 24, and that much higher in 11. Only 10 of the lower ones were converged saddles that lead to the products, and those were at most 0.5 eV lower.", "As a test of the program alone, VASP made r²SCAN+rVV10 single points on the same structures for 1099 steps of smaller fragments without spin. Its barriers differed from our DFT code's by a mean 0.004 eV (0.6% of their mean size), and by at most 0.03."], "outcome": "The top is a saddle that was converged on DFT's forces, with a negative curvature along its mode. DFT relaxations from its two sides gave the structures before and after it. Those could stop at 0.05 eV/Å, so either may be a shelf and no true minimum.", "top_above_the_reactants_eV": {"rev-vdW-DF2": 0.15, "r²SCAN+rVV10": 0.22, "optB88-vdW": 0.18, "RPBE": 0.18, "range": "0.07 eV, 38% of their mean size (0.07 eV without RPBE)"}, "reaction_energy_eV": {"rev-vdW-DF2": -0.63, "r²SCAN+rVV10": -0.53, "optB88-vdW": -0.62, "RPBE": -0.59, "range": "0.10 eV, 17% of their mean size (0.10 eV without RPBE)", "signs": "agree"}, "rates": {"about": "By transition-state theory, at kT/h over the highest in free energy of the top and the two sides, with no tunnelling, diffusion or count of equivalent paths. Where two fragments meet, a constant is per site, and is to be multiplied by both coverages. The adsorbate's atoms vibrate harmonically on a rigid slab, with imaginary modes and those under 50 cm⁻¹ raised to that, which understates the entropy of what is loosely bound.", "°C": [200, 300, 400], "forward": {"rev-vdW-DF2_zero_point_change_to_the_top_eV": -0.1, "rev-vdW-DF2_prefactor_over_the_top_at_300_°C_per_s": "9.0e+12", "log10_rate_constant_per_s": {"rev-vdW-DF2": [12.3, 12.5, 12.6], "r²SCAN+rVV10": [11.6, 11.9, 12.1], "optB88-vdW": [12.0, 12.2, 12.4], "RPBE": [11.9, 12.2, 12.3], "range": [0.7, 0.6, 0.5], "range_without_RPBE": [0.7, 0.6, 0.5]}}, "backward": {"rev-vdW-DF2_zero_point_change_to_the_top_eV": -0.02, "rev-vdW-DF2_prefactor_over_the_top_at_300_°C_per_s": "8.5e+12", "log10_rate_constant_per_s": {"rev-vdW-DF2": [4.8, 6.2, 7.3], "r²SCAN+rVV10": [5.2, 6.6, 7.6], "optB88-vdW": [4.6, 6.1, 7.2], "RPBE": [4.9, 6.3, 7.4], "range": [0.6, 0.5, 0.4], "range_without_RPBE": [0.6, 0.5, 0.4]}}}, "in_rev-vdW-DF2": {"apart": {"CH3CH*": "C to 3 Ni; H to 1 Ni", "CH3C*": "C to 3 Ni", "H*": "H to 3 Ni"}, "along_the_path": {"before": {"eV_against_the_top_on_the_structures_mesh": -0.16, "parting_C1–H2_Å": 1.2, "bonded": "C to 3 Ni; H to 1 Ni"}, "top": {"eV_against_the_top_on_the_structures_mesh": 0.0, "parting_C1–H2_Å": 1.58, "bonded": "C to 3 Ni; H to 1 Ni"}, "after": {"eV_against_the_top_on_the_structures_mesh": -0.8, "parting_C1–H2_Å": 2.95, "bonded": "C to 3 Ni; H to 3 Ni"}}, "at_the_top": {"bonds_to_the_slab_Å": {"C1–Ni(s)": [1.87, 1.88, 1.88], "H2–Ni(s)": [1.48]}, "own_bonds_Å": {"C1–C3": 1.5, "C3–H4": 1.1, "C3–H5": 1.1, "C3–H6": 1.1}, "bader_charge_e": -0.3, "bader_charges_e": {"C1": -0.4, "H2": -0.03, "C3": 0.03, "H4": 0.03, "H5": 0.03, "H6": 0.03}, "work_function_eV": {"clean": 5.33, "with_it": 4.75}, "d_band_centre_of_the_bonded_atoms_when_clean_eV": -1.46, "moment_of_the_cell_μB": {"clean": 41.45, "with_it": 39.87}, "largest_move_of_a_slab_atom_Å": 0.1, "wavenumbers_cm-1": "700i 119 150 191 263 381 423 485 942 991 1082 1330 1401 1404 1972 2914 2969 3001", "structure_Å": "C1 0.00 0.00 1.30; H2 -1.35 0.78 1.57; C3 0.31 -0.18 2.76; H4 1.25 -0.73 2.89; H5 -0.49 -0.75 3.26; H6 0.40 0.80 3.26; Ni(s) 1.25 0.71 0.08; Ni(s) 0.01 -1.43 0.08; Ni(s) -1.25 0.72 0.10"}}, "run_times": ["a search for a fragment's poses with the learned potential PET-MAD (70 atoms): 127 s on 16 vCPUs (AMD EPYC).", "a search for a step's saddles with the learned potential PET-MAD (70 atoms): 863 s on 16 vCPUs (AMD EPYC).", "rev-vdW-DF2 search for a saddle and its ends in our DFT code, with the learned potential PET-MAD choosing the steps, 2 runs (70 atoms): 1,018 to 1,050 s each on 16 vCPUs (Intel Xeon).", "rev-vdW-DF2 relaxation of a slab in our DFT code (64 atoms): 78 s on 16 vCPUs (AMD EPYC).", "rev-vdW-DF2 single point on a slab in our DFT code, with a search for lower electronic states, 3 runs (64 to 70 atoms): 145 to 267 s each on 16 vCPUs (AMD EPYC, Intel Xeon).", "r²SCAN+rVV10 single point on a slab in our DFT code, with a search for lower electronic states, 2 runs (64 to 70 atoms): 550 to 1,938 s each on 16 vCPUs (Intel Xeon).", "optB88-vdW single point on a slab in our DFT code, with a search for lower electronic states, 2 runs (64 to 70 atoms): 158 to 219 s each on 16 vCPUs (AMD EPYC, Intel Xeon).", "RPBE single point on a slab in our DFT code, with a search for lower electronic states, 2 runs (64 to 70 atoms): 158 to 316 s each on 16 vCPUs (Intel Xeon).", "searches for saddles and their ends with a learned potential, and not DFT (70 atoms): 17 s on one shared H100.", "rev-vdW-DF2 force constants of an adsorbate by finite differences in our DFT code (70 atoms): 1,031 s on 16 vCPUs (AMD EPYC)."]}